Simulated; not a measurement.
{"step": "Ru(EtCp)* → Ru* + (EtCp)*", "abbreviations": {"EtCp": "ethylcyclopentadienyl, C7H9"}, "face": "Ru(0001)", "about": "Part of a network of reactions for the thermal atomic layer deposition of Ru on itself. The slab was cut from the crystal at rev-vdW-DF2's lattice (a = 2.711, c = 4.276 Å), and is 6.4 Å thick, with its lowest 50% of atoms held. In rev-vdW-DF2's tests of this slab with Cl, CO and an adatom, a finer k-mesh than the energies' moved an energy of adsorption by up to 0.01 eV (0.5%), a wider cell (where the site was the same) by 0.01 eV (0.6%), and more held layers by 0.07 eV (3.3%), where the percentages are of those energies' mean size.", "method": "Plane-wave PAW DFT in our DFT code. rev-vdW-DF2 made the structures and vibrations, from starts that learned potentials proposed, and r²SCAN+rVV10, optB88-vdW and RPBE are single points on those structures. optB88-vdW is close kin to rev-vdW-DF2, so their agreement shows little, and RPBE has no dispersion, so it binds large fragments too weakly. A star marks what is adsorbed. Each fragment is alone in its cell on a clean face, where a film that grows is crowded and rough. Energies are electronic, with no zero-point energy unless they say so. The slab is Ru64, with its lowest 32 atoms held, in a cell of 1.02 nm² by 25 Å, with a dipole correction. Its k-mesh is 2×2 shifted for structures and 3×3 shifted for energies, which are extrapolated from a Gaussian smearing of 0.2 eV. Each energy had a search for lower electronic states. rev-vdW-DF2's also tested for a magnet, and the other methods have spin only where it found one. Wavenumbers are with the slab held still, so by the reduced mass the stretch of a bond to one of its atoms is too low, by up to about half where that atom is much the lighter. Reactants and products are each at their lowest found, and apart, from runs that aren't among those timed here. Atoms count as bonded within 1.22 times the sum of their covalent radii plus 0.1 Å, and hollows of different stacking aren't told apart.", "search": "The learned potential PET-MAD began 32 scans, and refined the lowest. DFT tried 3 of the lowest paths, and a lower one may exist. Moves between sites and conformers are taken to be faster than the step. One calculator jumped between all these structures, which is the likely cause of any warning on its trajectory's energy.", "known_errors": ["Against 15 barriers of small molecules on Ru, Rh, Ir and NiAl, derived from measurements (three are those of functionals that match molecular beams, one of them RPBE), the mean absolute error was 0.41 eV (46% of the mean size) in rev-vdW-DF2, 0.50 (55%) in r²SCAN+rVV10, 0.35 (39%) in optB88-vdW and 0.16 (18%) in RPBE. On average rev-vdW-DF2 put the 7 from the gas 0.56 eV (77%) too low, the 5 splittings on the surface 0.29 eV (31%) too low and the 3 recombinations 0.28 eV (22%) too high. In rev-vdW-DF2, 29 differences between them of over 0.2 eV (0.87 on average) were 58% off, and 86% had the right sign. So rev-vdW-DF2 missed our pass mark (0.2 eV and 25%, with differences under 50% off and 85% right in sign). RPBE met it. Trends between faces are barely tested. No measured case had a halogen, a precursor or a large ligand, or was on Mo or a silicide.", "In all 26 whole reactions that were checked against tabulated enthalpies (of metal halides, carbonyls and RuO₄), all four methods put the way from the gaseous precursor to the film too far uphill, by a mean 1.6 to 1.9 eV a molecule (47% to 57% of the mean size). Their spread doesn't show this error, and how it's shared among the steps is unknown.", "A random 162 steps were searched again on PET-MAD alone, about three times as hard and from another seed. In rev-vdW-DF2 its top was over 0.1 eV lower (about 14% of a typical barrier) in 24, and that much higher in 11. Only 10 of the lower ones were converged saddles that lead to the products, and those were at most 0.5 eV lower.", "As a test of the program alone, VASP made r²SCAN+rVV10 single points on the same structures for 1099 steps of smaller fragments without spin. Its barriers differed from our DFT code's by a mean 0.004 eV (0.6% of their mean size), and by at most 0.03."], "outcome": "The top is a saddle that was converged on DFT's forces, with a negative curvature along its mode. DFT relaxations from its two sides gave the structures before and after it. Those could stop at 0.05 eV/Å, so either may be a shelf and no true minimum. It's the highest point of a path of several stages, not all of which DFT followed.", "top_above_the_reactants_eV": {"r²SCAN+rVV10": 1.02, "optB88-vdW": 1.08, "RPBE": 1.64}, "reaction_energy_eV": {"rev-vdW-DF2": -0.01, "r²SCAN+rVV10": -0.04, "optB88-vdW": 0.14, "RPBE": 0.78, "range": "0.82 eV, 338% of their mean size (0.18 eV without RPBE)", "signs": "differ"}, "rates": {"about": "By transition-state theory, at kT/h over the highest in free energy of the top and the two sides, with no tunnelling, diffusion or count of equivalent paths. Where two fragments meet, a constant is per site, and is to be multiplied by both coverages. The adsorbate's atoms vibrate harmonically on a rigid slab, with imaginary modes and those under 50 cm⁻¹ raised to that, which understates the entropy of what is loosely bound.", "°C": [200, 300, 400], "forward": {"rev-vdW-DF2_zero_point_change_to_the_top_eV": -0.1, "rev-vdW-DF2_prefactor_over_the_top_at_300_°C_per_s": "5.2e+11", "log10_rate_constant_per_s": {"rev-vdW-DF2": [2.5, 4.1, 5.3], "r²SCAN+rVV10": [1.8, 3.6, 4.8], "optB88-vdW": [1.2, 3.1, 4.4], "RPBE": [-4.7, -1.9, 0.2], "range": [7.2, 6.0, 5.1], "range_without_RPBE": [1.3, 1.0, 0.9]}}, "backward": {"rev-vdW-DF2_zero_point_change_to_the_top_eV": -0.01, "rev-vdW-DF2_prefactor_over_the_top_at_300_°C_per_s": "5.3e+12", "log10_rate_constant_per_s": {"rev-vdW-DF2": [2.5, 4.3, 5.5], "r²SCAN+rVV10": [1.4, 3.4, 4.8], "optB88-vdW": [2.8, 4.5, 5.8], "RPBE": [3.7, 5.3, 6.4], "range": [2.3, 1.9, 1.6], "range_without_RPBE": [1.4, 1.1, 1.0]}}}, "in_rev-vdW-DF2": {"apart": {"Ru(EtCp)*": "Ru to 3 Ru", "Ru*": "Ru to 3 Ru", "(EtCp)*": "H to 1 Ru; C to 1 Ru (×4)"}, "along_the_path": {"before": {"eV_against_the_top_on_the_structures_mesh": -0.46, "parting_Ru1–C10_Å": 2.06, "bonded": "Ru to 3 Ru; C to 1 Ru (×4)"}, "top": {"eV_against_the_top_on_the_structures_mesh": 0.0, "parting_Ru1–C10_Å": 2.73, "bonded": "Ru to 3 Ru; C to 1 Ru (×5)"}, "after": {"eV_against_the_top_on_the_structures_mesh": -0.2, "parting_Ru1–C10_Å": 3.5, "bonded": "Ru to 3 Ru; H to 1 Ru; C to 1 Ru (×5)"}}, "at_the_top": {"bonds_to_the_slab_Å": {"Ru1–Ru(s)": [2.32, 2.35, 2.57], "C9–Ru(s)": [2.35], "C10–Ru(s)": [2.29], "C12–Ru(s)": [2.19], "C14–Ru(s)": [2.49], "C16–Ru(s)": [2.15]}, "own_bonds_Å": {"C2–C6": 1.54, "C6–C9": 1.51, "C9–C10": 1.44, "C10–C12": 1.48, "C12–C14": 1.45, "C9–C16": 1.48, "C14–C16": 1.46}, "bader_charge_e": -0.43, "bader_charges_e": {"Ru1": -0.03, "C2": 0.03, "C6": 0.05, "C9": -0.09, "C10": -0.14, "C12": -0.12, "C14": -0.14, "C16": -0.13}, "work_function_eV": {"clean": 5.3, "with_it": 4.09}, "d_band_centre_of_the_bonded_atoms_when_clean_eV": -1.46, "largest_move_of_a_slab_atom_Å": 0.19, "wavenumbers_cm-1": "58i 52 75 87 116 121 134 189 199 208 266 313 356 439 568 584 618 732 744 753 768 796 875 891 904 941 957 1010 1014 1022 1122 1165 1228 1272 1281 1300 1308 1350 1368 1387 1441 1447 2761 2772 2942 2950 3005 3009 3019 3062 3080", "structure_Å": "Ru1 0.00 0.00 1.76; C2 -4.47 -1.44 4.39; H3 -3.53 -1.46 4.97; H4 -5.14 -0.70 4.86; H5 -4.95 -2.43 4.48; C6 -4.21 -1.08 2.93; H7 -3.80 -0.06 2.85; H8 -5.18 -1.06 2.39; C9 -3.26 -2.05 2.27; C10 -1.83 -1.95 2.32; H11 -1.37 -1.19 2.99; C12 -1.24 -3.31 2.19; H13 -0.30 -3.58 2.67; C14 -2.36 -4.22 2.08; H15 -2.29 -5.29 2.35; C16 -3.61 -3.48 2.13; H17 -4.50 -3.90 2.59; Ru(s) 0.41 -1.48 0.02; Ru(s) -1.13 1.15 0.06; Ru(s) 1.69 1.04 0.13; Ru(s) -2.41 -1.35 0.19; Ru(s) -1.04 -3.68 0.04; Ru(s) -3.79 -3.69 0.00"}}, "run_times": ["a search for a fragment's poses with the learned potential PET-MAD (81 atoms): 197 s on 16 vCPUs (AMD EPYC).", "a search for a step's saddles with the learned potential PET-MAD (81 atoms): 1,484 s on 16 vCPUs (AMD EPYC).", "rev-vdW-DF2 search for a saddle and its ends in our DFT code, with the learned potential PET-MAD choosing the steps (81 atoms): 1,169 s on 16 vCPUs (AMD EPYC).", "rev-vdW-DF2 relaxation of a slab in our DFT code (64 atoms): 29 s on 16 vCPUs (AMD EPYC).", "rev-vdW-DF2 single point on a slab in our DFT code, with a search for lower electronic states, 3 runs (64 to 81 atoms): 18 to 319 s each on 16 vCPUs (AMD EPYC).", "r²SCAN+rVV10 single point on a slab in our DFT code, with a search for lower electronic states, 2 runs (64 to 81 atoms): 115 to 136 s each on 16 vCPUs (AMD EPYC).", "optB88-vdW single point on a slab in our DFT code, with a search for lower electronic states, 2 runs (64 to 81 atoms): 35 to 43 s each on 16 vCPUs (AMD EPYC).", "RPBE single point on a slab in our DFT code, with a search for lower electronic states, 2 runs (64 to 81 atoms): 31 to 45 s each on 16 vCPUs (AMD EPYC).", "rev-vdW-DF2 force constants of an adsorbate by finite differences in our DFT code, 3 runs (81 atoms): 469 to 552 s each on 16 vCPUs (AMD EPYC)."]}